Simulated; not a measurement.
{"formula": "Cs2UI2Cl4", "space_group": "I4/mmm", "property": "electric field gradients and quadrupole couplings", "method": {"name": "r²SCAN+U (U = 1 eV on uranium)", "program": "dft", "known_error": "In our tests on 74 crystals, none a known magnet or with a U, 83 quadrupole couplings lay typically 10% from the measured ones, but small ones can be far off, and in four salts with nearly degenerate d orbitals Fe's Mössbauer splittings were mostly 1.6 to 3 times too large."}, "notes": ["The gradients are for atoms at rest. Vzz is the tensor's principal value of largest size. A coupling is the size of eQVzz/h, for the isotope's tabulated quadrupole moment Q (Stone, IAEA, INDC(NDS)-0833, 2021).", "Spin–orbit coupling is left out, which can move the gradients at and beside U and I. In our tests it moved some heavy elements' by next to nothing, and Bi's in Bi₂Se₃ by over half.", "The gradients are those of the magnetic state, whose order, uneven filling of the orbitals or slight distortion can give a site a gradient or an asymmetry that the structure's symmetry forbids. Where it makes a site's atoms differ, the largest is given. An NQR line leaves out the hyperfine field of that order, which would split it.", "The remaining notes are on the crystal's structure and ground state.", "The ground state's moments on uranium are the spins alone, without the orbital moments that spin–orbit coupling brings. The real moments on uranium, and their order, may be quite different, or they may vanish.", "In our tests on UO₂, CeO₂ and CeF₃, the gap in r²SCAN+U was about 1 to 3 eV too narrow (against the measured gaps in Chen and Kaltsoyannis, J. Phys. Chem. C 126, 11426, 2022; Lukens et al., Chemical Science, 2023; and Itoh et al., Journal of Luminescence, 2009).", "With spin–orbit coupling a gap in r²SCAN+U is usually too narrow, so it needn't be nearer the real one than the gap without.", "r²SCAN+U can choose the wrong magnetic order, or give one to a crystal that really has none."], "caution": "The crystal's structure or ground state is in some doubt; see the notes after the results.", "structure": {"cell": {"a": 7.993, "c": 11.275}, "sites": [["Cs", "4d", 0, 0.5, 0.25], ["U", "2a", 0, 0, 0], ["I", "4e", 0, 0, 0.2714], ["Cl", "8h", 0.2308, 0.2308, 0]], "relaxed_in": "r²SCAN+U (U = 1 eV on uranium)", "starting_structure": "a calculated one from the Alexandria database"}, "values": {"sites": {"Cs": {"Vzz_1e21_V_per_m2": 2.55, "asymmetry": 0.0, "isotope": "133Cs", "quadrupole_coupling_size_MHz": 0.211, "highest_NQR_line_MHz": 0.045}, "U": {"Vzz_1e21_V_per_m2": null}, "I": {"Vzz_1e21_V_per_m2": 10.8, "asymmetry": 0.0, "isotope": "127I", "quadrupole_coupling_size_MHz": 180, "highest_NQR_line_MHz": 54.0}, "Cl": {"Vzz_1e21_V_per_m2": 2.13, "asymmetry": 0.41, "Vzz_axis": "at right angles to c (towards a neighbouring U)", "isotope": "35Cl", "quadrupole_coupling_size_MHz": 4.2, "highest_NQR_line_MHz": 2.16}}}, "ground_state": {"method": "r²SCAN+U", "program": "dft", "energy_above_hull_meV_per_atom": 8, "magnetic_order": "ferromagnetic", "kind_of_order_is_decided_in_this_method": false}, "notes_on_the_results": {"notes": ["In 10²¹ V/m², Vzz comes out as +16.1 (asymmetry 0.00) at U. That isn't given as a value, since the f shell may be partly filled, and this calculation can't be relied on for which of its orbitals are filled.", "By Löwdin's projections, Cl's p orbital along the axis of Vzz holds 1.74 electrons, and the two across it 1.82 each on average. These counts move charge from anions to cations, so they compare only between sites with like neighbours, and to about 0.03 electron. In our tests an imbalance of under 0.2 electron followed the gradient poorly.", "The remaining notes are on the crystal's structure and ground state.", "The magnetic order is undecided, since the lowest states are too close to rank with confidence. The spins lie 8.0 Å or more apart and hardly couple, so they would be paramagnetic at all but the lowest temperatures.", "The electrons with a U may settle in several states, and this is the lowest that a search found in this cell."]}, "run_times": {"this_property": ["r²SCAN+U single point with electric field gradients (9 atoms, 128 k-points, spin-polarised): 46 s on 4 vCPUs (Intel Xeon).", "r²SCAN+U single point (9 atoms, 128 k-points, spin-polarised): 54 s on 4 vCPUs (Intel Xeon).", "Together these used 6.7 vCPU-minutes."]}}